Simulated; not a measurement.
{"title": "HF breaking the Si–Ge back bond of (*Ge)₂SiF₂, on Si₀.₅Ge₀.₅(100)-(2×1), with one H on each dimer atom (after 1 HF), at site 4", "sort": "cleavage of a back bond", "process": "chemical etching, by neutral molecules or atoms in a vacuum, with no ions, light or solvent", "equation": "(*Ge)₂SiF₂ + HF(g) → (*Ge)SiF₃ + *GeH", "notation": "A star marks an atom that is bound to the rest of the solid, a dot a dangling bond, and (g) one molecule or atom in the gas.", "surface": "Si₀.₅Ge₀.₅(100)-(2×1), with one H on each dimer atom. On the reacting Si atom, F took the place of H. The surface had already been through (*Ge)₂(*GeH)SiF + HF(g) → (*Ge)₂SiF₂ + *GeH₂. Each earlier step gave the lowest such product that a search found, whatever its barrier.", "molecules": ["HF, hydrogen fluoride"], "series": [{"series": "A molecule breaks one of a surface atom's bonds (the etchant: HF; the surface: Si₀.₅Ge₀.₅(100)-(2×1), with one H on each dimer atom; the site: 4; the bond: to *Ge (a back bond); the atom's end groups: F₂; the atom's bonds to the solid: 2; the earlier steps: 1 × HF)", "what_changes": "the proton's relay", "here": "none"}, {"series": "A molecule breaks one of a surface atom's bonds (the etchant: HF; the proton's relay: none; the atom's end groups: F₂; the atom's bonds to the solid: 2; the earlier steps: 1 × HF; the kind of bond: one to the solid)", "what_changes": "the surface and its site, and where an atom has unlike bonds the one that breaks", "here": "Si₀.₅Ge₀.₅(100)-(2×1), with one H on each dimer atom; site 4; (*Ge)₂SiF₂; bond to *Ge (a back bond)"}, {"series": "A molecule breaks one of a surface atom's bonds (the etchant: HF; the proton's relay: none; the surface: Si₀.₅Ge₀.₅(100)-(2×1), with one H on each dimer atom; the site: 4; the atom's end groups at first: F; the kind of bond: one to the solid; the earlier steps' gas: HF)", "what_changes": "the number of earlier steps on that atom, and where an atom has unlike bonds the one that breaks", "here": "1, (*Ge)₂SiF₂, bond to *Ge (a back bond)"}], "method": {"slab": "The slab was cut from the bulk crystal, with 7 atomic layers and an H-capped back. The lowest 2 layers and their H are held. For this record DFT relaxed all but the 32 held atoms of the slab's 82 (Ge₂₈Si₂₈H₂₄F₂), in a periodic cell of 11.07 by 11.07 Å at 90° (1.22 nm²) that is 25 Å high.", "dft": "Plane-wave PAW DFT, with a cutoff of 570 eV (around which the plane waves fade out), a 2×2 mesh of k-points shifted from Γ by 0.5 and 0.5 of a step, Gaussian smearing of 0.01 eV and a dipole correction. Each gas is one molecule in a box, at the same cutoff. Structures were converged on r²SCAN+rVV10's own forces, to 0.03 eV/Å unless a doubt says otherwise, by our optimiser, in which a learned potential only chooses the next point. Each energy is then a single point with a search for lower electronic states, magnetic ones included. The values in HSE06-D3(BJ), rev-vdW-DF2, RPBE and ωB97M-V are such single points on r²SCAN+rVV10's structures, and not those methods' own minima or saddles. RPBE has no dispersion term, so can put a state that dispersion binds, as it does a large adsorbed molecule, far too high.", "search": "Paths were searched with the potential PET-MAD (PET-MAD-S 1.6, learned from r²SCAN without spin), with D3(BJ) added. From 2 choices of reacting atoms it relaxed 96 poses with the bonds half made, tried to climb from 2 of them to saddles, and drove the bonds from 10 other starts, and found 12 paths, repeats included. 2 of the lowest paths were then tried in DFT. The record gives one that runs downhill from the gas if there is one, and otherwise the lowest, preferring those without side reactions. Each saddle has a negative curvature in DFT, and was followed down on both sides. A lower path, or another reaction altogether, may exist. Any barrier between the gas and the path's start wasn't searched for in DFT. Beside those counts, a second search from 22 new starts, with another learned potential, offered DFT one further path. The path that is given came from it. The lowest product was also sought by a second search, from new starts.", "clusters": "A value “on a cluster” is the slab's in ωB97M-V, plus the named method's less ωB97M-V's on H13F3Ge3Si3, which is cut from each structure around the reacting atoms, with H on its 11 cut bonds. A gas is its own cluster. Those runs are the DFT code's, all-electron and scalar-relativistic, with the functionals in x2c-TZVPPall with added diffuse functions, and with no counterpoise correction. CCSD(T) is on restricted Hartree–Fock orbitals, with a frozen core and frozen natural orbitals, in x2c-TZVPPall, and MP2 adds the step to x2c-QZVPPall with diffuse functions, without extrapolating. Whatever the cluster leaves out, such as most of a molecule's binding by dispersion, stays the hybrid's. As a test of the cut, the change from r²SCAN+rVV10 to ωB97M-V in the barrier differs by 0.02 eV between cluster and slab, or 1% of that value.", "zero_point_terms": "They are harmonic, from the vibrations of 11 atoms at and around the reacting bonds, with all the others held.", "warnings": "The optimiser's points go through the program's interface for dynamics, which can warn of a trajectory's energy whenever the search jumps to an unrelated structure. A real change of electronic state at a given structure shows against its single point, and is then listed as a doubt."}, "known_errors": ["Where 17 saddles from the same search were set against experiments, mostly for small molecules on silicon and metals, r²SCAN+rVV10's energy from the gas was off by 0.38 eV on average (70% of their mean size), and too low in 16. Against seven measured activation energies of eliminations from silanes, halodisilanes and germanes in the gas, r²SCAN+rVV10 with zero-point terms was off by 0.18 eV on average (8%), and missed our mark on the changes between like reactions (0.28 eV off, or about 100% of their mean size). On those molecules ωB97M-V (7%) and CCSD(T) (5%) met our marks. The highest step of one atom's removal didn't predict the measured activation energies of eight whole etches of Si and SiO₂, and missed our mark. Three of those, all by halogens or their atoms, had a stage for which no path to a stable product was found, and the other five were off by 0.8 eV on average (about 80%).", "In a random 44 steps with a whole barrier, a harder search from another seed moved that by a mean 0.04 eV (3%), and lowered no highest saddle by over 0.05 eV, but in two it found only a barrier 0.3 or 0.5 eV (5 or 48%) higher. Of eight with a partial or stray path, it lowered one by 1.05 eV (75% of those barriers' mean). Of 11 with no barrier, it gave a saddle in one. ", "Energies are electronic ones, extrapolated to no smearing, with no zero-point, thermal or entropy terms and no spin–orbit coupling. They hold for this slab and coverage, and the slab's size wasn't varied for this case.", "A surface that earlier steps prepared may not be in its lowest form. "], "doubts": ["The alloy is one random arrangement, with each layer half Ge and every dimer Si–Ge, whereas Ge gathers at a real face.", "Some of these results are doubtful; see the notes after them."], "reacting_bonds": {"mechanism_searched": "The reacting Si atom gains F, and the Ge atom from which it parts gains H.", "site_and_mechanism": "directly", "bonds_to_form": ["Si53–F83", "Ge45–H84"], "bonds_to_break": ["F83–H84", "Si53–Ge45"]}, "outcome": "One saddle was found on the path.", "values": [{"quantity": "barrier", "definition": "The energy of the saddle less that of the adsorbed complex. The path itself starts 0.11 eV above the latter, and no barrier between those two was calculated.", "eV": {"r²SCAN+rVV10": 1.37, "CCSD(T) on a cluster": 1.77, "HSE06-D3(BJ)": 1.57, "rev-vdW-DF2": 1.35, "RPBE": 1.45, "ωB97M-V": 1.67}, "agreement": "The slab's 4 methods with dispersion span 0.32 eV, or 23% of r²SCAN+rVV10's value.", "zero_point_term_to_add_eV": {"r²SCAN+rVV10": -0.14}}, {"quantity": "saddle's energy from the gas", "definition": "The energy of the saddle less that of the reactants apart. It's negative where the saddle lies below the gas's level.", "eV": {"r²SCAN+rVV10": 1.07, "CCSD(T) on a cluster": 1.52, "HSE06-D3(BJ)": 1.33, "rev-vdW-DF2": 1.12, "RPBE": 1.47, "ωB97M-V": 1.39}, "agreement": "The slab's 4 methods with dispersion agree on the sign, and span 0.32 eV, or 30% of r²SCAN+rVV10's value. RPBE, without dispersion, has the same sign as r²SCAN+rVV10.", "zero_point_term_to_add_eV": {"r²SCAN+rVV10": -0.07}}, {"quantity": "reverse barrier", "definition": "The energy of the saddle less that of the path's end.", "eV": {"r²SCAN+rVV10": 2.23, "CCSD(T) on a cluster": 2.63, "HSE06-D3(BJ)": 2.27, "rev-vdW-DF2": 2.09, "RPBE": 2.11, "ωB97M-V": 2.54}, "agreement": "The slab's 4 methods with dispersion span 0.45 eV, or 20% of r²SCAN+rVV10's value.", "zero_point_term_to_add_eV": {"r²SCAN+rVV10": -0.1}}, {"quantity": "adsorption energy", "definition": "The energy of the adsorbed complex less that of the reactants apart. It's negative where the gas binds, before it reacts. Only places near the reacting sites were searched.", "eV": {"r²SCAN+rVV10": -0.3, "CCSD(T) on a cluster": -0.25, "HSE06-D3(BJ)": -0.24, "rev-vdW-DF2": -0.24, "RPBE": 0.03, "ωB97M-V": -0.28}, "agreement": "The slab's 4 methods with dispersion agree on the sign, and span 0.06 eV, or 20% of r²SCAN+rVV10's value.", "zero_point_term_to_add_eV": {"r²SCAN+rVV10": 0.06}}, {"quantity": "reaction energy", "definition": "The energy of the path's end less that of the reactants apart. It's negative where the step releases energy. The product is the minimum in which this path ends, and may not be the lowest.", "eV": {"r²SCAN+rVV10": -1.16, "CCSD(T) on a cluster": -1.11, "HSE06-D3(BJ)": -0.93, "rev-vdW-DF2": -0.97, "RPBE": -0.64, "ωB97M-V": -1.15}, "agreement": "The slab's 4 methods with dispersion agree on the sign, and span 0.23 eV, or 20% of r²SCAN+rVV10's value. RPBE, without dispersion, has the same sign as r²SCAN+rVV10.", "zero_point_term_to_add_eV": {"r²SCAN+rVV10": 0.02}}], "rate_constants": {"about": "log₁₀ of rates in s⁻¹ over one saddle at one site, by harmonic transition-state theory. Each takes its method's energies, and r²SCAN+rVV10's quantum vibrations of the atoms that the zero-point terms cover, with those under 50 cm⁻¹ raised to that. The spread is that of the methods with dispersion. It isn't the whole error, since tunnelling, other paths, anharmonic motion and the other atoms' entropy are left out. None is given where a barrier is too low for the theory, or from a molecule that the method binds by under 3kT. They haven't been checked against measurements, and aren't rates of growth or etching.", "tables": [{"of": "From the gas over the saddle. It's for a free site and an ideal gas at 1 Torr, and holds while adsorbed molecules mostly desorb again. None is given where they would mostly fill the site.", "rates": [{"celsius": 25, "log10_per_second": {"r²SCAN+rVV10": -13.7, "CCSD(T) on a cluster": -21.3, "HSE06-D3(BJ)": -18.1, "rev-vdW-DF2": -14.4, "RPBE": -20.5, "ωB97M-V": -19.0}, "spread_in_decades": 7.6}, {"celsius": 250, "log10_per_second": {"r²SCAN+rVV10": -6.6, "CCSD(T) on a cluster": -10.9, "HSE06-D3(BJ)": -9.1, "rev-vdW-DF2": -7.0, "RPBE": -10.5, "ωB97M-V": -9.6}, "spread_in_decades": 4.3}, {"celsius": 600, "log10_per_second": {"r²SCAN+rVV10": -2.7, "CCSD(T) on a cluster": -5.2, "HSE06-D3(BJ)": -4.2, "rev-vdW-DF2": -2.9, "RPBE": -5.0, "ωB97M-V": -4.5}, "spread_in_decades": 2.5}]}, {"of": "From the adsorbed complex over the saddle. The molecule can desorb instead, so this doesn't rank gases by how readily they react.", "rates": [{"celsius": 25, "log10_per_second": {"r²SCAN+rVV10": -8.8, "CCSD(T) on a cluster": -15.6, "HSE06-D3(BJ)": -12.2, "rev-vdW-DF2": -8.5, "RPBE": null, "ωB97M-V": -13.8}, "spread_in_decades": 7.1}, {"celsius": 250, "log10_per_second": {"r²SCAN+rVV10": 0.1, "CCSD(T) on a cluster": -3.7, "HSE06-D3(BJ)": -1.8, "rev-vdW-DF2": 0.3, "RPBE": null, "ωB97M-V": -2.7}, "spread_in_decades": 4.0}, {"celsius": 600, "log10_per_second": {"r²SCAN+rVV10": 4.9, "CCSD(T) on a cluster": null, "HSE06-D3(BJ)": null, "rev-vdW-DF2": null, "RPBE": null, "ωB97M-V": null}}]}, {"of": "Backwards from the path's end over the saddle.", "rates": [{"celsius": 25, "log10_per_second": {"r²SCAN+rVV10": -23.5, "CCSD(T) on a cluster": -30.2, "HSE06-D3(BJ)": -24.1, "rev-vdW-DF2": -21.1, "RPBE": -21.5, "ωB97M-V": -28.7}, "spread_in_decades": 9.1}, {"celsius": 250, "log10_per_second": {"r²SCAN+rVV10": -7.8, "CCSD(T) on a cluster": -11.6, "HSE06-D3(BJ)": -8.2, "rev-vdW-DF2": -6.4, "RPBE": -6.7, "ωB97M-V": -10.8}, "spread_in_decades": 5.2}, {"celsius": 600, "log10_per_second": {"r²SCAN+rVV10": 0.6, "CCSD(T) on a cluster": -1.7, "HSE06-D3(BJ)": 0.4, "rev-vdW-DF2": 1.4, "RPBE": 1.3, "ωB97M-V": -1.2}, "spread_in_decades": 3.1}]}]}, "notes": ["A separate search over sites and conformers found no product of this equation alone that lies more than 0.05 eV below this path's."], "states": {"about": "All of these are r²SCAN+rVV10's, unless a key names another method. An atom's number is its place in the cell, and a bonded neighbour is any atom within about 1.3 times the sum of the covalent radii, which at a saddle can be a mere contact. Energies count from the surface before the step, with any arriving gas far away. An imaginary wavenumber is from DFT's curvature along a direction that the optimiser's model gave, so its size is a lower limit. Stiff vibrations are the harmonic ones above 1300 cm⁻¹, of the atoms around the reacting bonds alone. Bader's charges are left out where their basins were doubtful, and on a slab with covalent bonds between like atoms, where their signs can mislead. Löwdin's are on another scale, and are too positive by the electrons that their orbitals miss, as their mean shows. A slab's gap and edges are those of the whole thin slab at its k-points, surface states and underside included, so they aren't the material's own. Those points omit Γ, so they can overstate even the slab's gap, and serve only to compare states. Where a molecule has no bound empty level, its LUMO is a state of its box. The dipole is the whole cell's, and is positive where its positive end is on top.", "in_order": [{"state": "the surface before the step", "is": "a minimum", "lengths_Å": {"Si53–Ge45": 2.37}, "stiff_vibrations_per_cm": [2065], "bonded_neighbours_Å": {"Ge45": "Si53 2.37, Si37 2.40, Si40 2.43, Ge52 2.45", "Si53": "F81 1.60, F80 1.60, Ge46 2.37, Ge45 2.37"}, "loewdin_charges_e": {"Ge45": -0.15, "Si53": 1.26, "mean of all atoms": 0.03}, "gap_eV": {"r²SCAN+rVV10": 1.69, "HSE06-D3(BJ)": 2.1}, "band_edges_from_the_vacuum_eV": {"r²SCAN+rVV10": {"highest_filled": -5.23, "lowest_empty": -3.53}, "HSE06-D3(BJ)": {"highest_filled": -5.45, "lowest_empty": -3.36}}, "dipole_e_Å": -0.11}, {"state": "the arriving gas", "is": "a molecule of HF", "lengths_Å": {"F83–H84": 0.92}, "stiff_vibrations_per_cm": [4095], "bonded_neighbours_Å": {"F83": "H84 0.92", "H84": "F83 0.92"}, "loewdin_charges_e": {"F83": -0.46, "H84": 0.53, "mean of all atoms": 0.04}, "homo_lumo_gap_eV": {"r²SCAN+rVV10": 9.73, "HSE06-D3(BJ)": 10.74}}, {"state": "the adsorbed complex", "is": "a minimum off the path, the lowest that was found with the gas whole, which may lie at another site", "energy_eV": -0.3, "lengths_Å": {"F83–H84": 0.93, "H84–F80": 1.73, "F83–F80": 2.62}, "stiff_vibrations_per_cm": [2096, 3829], "bonded_neighbours_Å": {"F80": "Si53 1.63", "F83": "H84 0.93", "H84": "F83 0.93"}, "loewdin_charges_e": {"F80": -0.47, "F83": -0.47, "H84": 0.49, "mean of all atoms": 0.03}, "gap_eV": {"r²SCAN+rVV10": 1.71, "HSE06-D3(BJ)": 2.11}, "dipole_e_Å": -0.18}, {"state": "the path's start", "is": "a minimum", "energy_eV": -0.19, "lengths_Å": {"Si53–F83": 3.35, "Ge45–H84": 3.3, "F83–H84": 0.93, "Si53–Ge45": 2.38}}, {"state": "the saddle", "is": "a saddle", "energy_eV": 1.07, "lengths_Å": {"Si53–F83": 1.82, "Ge45–H84": 1.85, "F83–H84": 1.14, "Si53–Ge45": 2.79}, "angles_deg": {"H84–F83–Si53": 86, "Ge45–Si53–F83": 75, "F83–H84–Ge45": 151, "Si53–Ge45–H84": 48}, "imaginary_wavenumber_per_cm": 740, "stiff_vibrations_per_cm": [2046], "bonded_neighbours_Å": {"Ge45": "H84 1.85, Si37 2.40, Si40 2.44, Si53 2.79, Ge52 2.53", "Si53": "F80 1.60, F81 1.61, F83 1.82, Ge46 2.40, Ge45 2.79", "F83": "H84 1.14, Si53 1.82", "H84": "F83 1.14, Ge45 1.85"}, "loewdin_charges_e": {"Ge45": -0.21, "Si53": 1.44, "F83": -0.38, "H84": 0.32, "mean of all atoms": 0.03}, "gap_eV": {"r²SCAN+rVV10": 1.52, "HSE06-D3(BJ)": 1.89}, "dipole_e_Å": -0.17}, {"state": "the path's end", "is": "a minimum", "energy_eV": -1.16, "lengths_Å": {"Si53–F83": 1.58, "Ge45–H84": 1.54, "F83–H84": 2.74, "Si53–Ge45": 3.72}, "stiff_vibrations_per_cm": [2019, 2072], "bonded_neighbours_Å": {"Ge45": "H84 1.54, Si37 2.38, Si40 2.43, Ge52 2.43", "Si53": "F83 1.58, F81 1.59, F80 1.59, Ge46 2.37", "F83": "Si53 1.58", "H84": "Ge45 1.54"}, "loewdin_charges_e": {"Ge45": 0.06, "Si53": 1.67, "F83": -0.47, "H84": -0.07, "mean of all atoms": 0.03}, "gap_eV": {"r²SCAN+rVV10": 1.78, "HSE06-D3(BJ)": 2.18}, "dipole_e_Å": -0.18}]}, "structures": {"about": "Positions in Å of the reacting groups and the atoms that hold them, with the vacuum along +z. The minima and saddles are r²SCAN+rVV10's. The slab is periodic in its plane, so two bonded atoms may be printed a cell apart.", "the path's start": "Si37 8.33 5.59 12.42; Si40 11.10 2.72 12.56; Ge45 9.66 4.18 13.86; Ge46 12.39 7.00 13.91; Ge52 7.73 3.34 15.13; Si53 11.20 5.41 15.19; F80 12.34 4.43 15.71; F81 10.52 5.97 16.53; F83 10.61 2.48 16.71; H84 9.70 2.64 16.77", "the saddle": "Si37 8.31 5.59 12.44; Si40 11.11 2.75 12.58; Ge45 9.72 4.28 13.88; Ge46 12.40 6.99 13.92; Ge52 7.74 3.30 15.09; Si53 11.38 5.67 15.64; F80 12.38 4.45 15.92; F81 11.63 6.71 16.84; F83 10.04 4.99 16.67; H84 9.66 4.51 15.71", "the path's end": "Si37 8.24 5.57 12.35; Si40 11.11 2.77 12.57; Ge45 9.57 4.20 13.76; Ge46 12.50 6.99 13.98; Ge52 7.78 3.35 15.17; Si53 12.21 5.68 15.92; F80 11.99 4.11 15.79; F81 13.64 5.77 16.62; F83 11.17 6.19 17.00; H84 10.30 5.30 14.55"}, "notes_on_the_results": {"doubts": ["Another proposed path, which might be lower, came to nothing in DFT. It reacted in another way first."]}, "run_times": ["r²SCAN+rVV10 relaxation, with the learned potential PET-MAD choosing the steps, 9 runs (80 to 84 atoms): 35 to 102 s each on 16 vCPUs (AMD EPYC).", "r²SCAN+rVV10 single point, with a search for lower electronic states, 12 runs (80 to 84 atoms): 61 to 361 s each on 16 vCPUs (AMD EPYC, Intel Xeon, Intel Xeon Platinum 8488C).", "search for the lowest product with the learned potential PET-MAD and D3(BJ), 2 runs (82 to 84 atoms): 153 to 213 s each on 16 vCPUs (AMD EPYC).", "r²SCAN+rVV10 relaxation of a molecule in the DFT code, with the learned potential PET-MAD choosing the steps (2 atoms): 11 s on 8 vCPUs (AMD EPYC).", "r²SCAN+rVV10 single point of a molecule in the DFT code, with a search for lower electronic states (2 atoms): 17 s on 8 vCPUs (AMD EPYC).", "relaxations with the learned potential PET-MAD and D3(BJ) (82 atoms): 94 s on 8 vCPUs (Intel Xeon).", "search for the step's paths with the learned potential PET-MAD and D3(BJ) (84 atoms): 399 s on 16 vCPUs (AMD EPYC).", "starts for a second search with the learned potential PET-MAD and D3(BJ) (84 atoms): 134 s on 8 vCPUs (Intel Xeon).", "searches for saddles and their ends with a learned potential, and not DFT (84 atoms): 26 s on one shared H100.", "single points on a second search's paths with the learned potential PET-MAD and D3(BJ) (84 atoms): 25 s on 4 vCPUs (Intel Xeon).", "r²SCAN+rVV10 search for saddles and their ends in the DFT code, with the learned potential PET-MAD choosing the steps (84 atoms): 1,235 s on 16 vCPUs (AMD EPYC).", "first guesses at the step's saddles with the learned potential PET-MAD and D3(BJ) (84 atoms): 145 s on 16 vCPUs (Intel Xeon).", "relaxations with a learned potential, and not DFT (84 atoms): 24 s on one shared H100.", "checks of the proposed structures with the learned potential PET-MAD and D3(BJ) (84 atoms): 15 s on 8 vCPUs (AMD EPYC).", "rev-vdW-DF2 single point of a molecule in the DFT code, with a search for lower electronic states (2 atoms): 9 s on 8 vCPUs (AMD EPYC).", "RPBE single point of a molecule in the DFT code, with a search for lower electronic states (2 atoms): 6 s on 8 vCPUs (AMD EPYC).", "HSE06-D3(BJ) single point of a molecule in the DFT code, with a search for lower electronic states (2 atoms): 12 s on 8 vCPUs (AMD EPYC).", "ωB97M-V single point of a molecule in the DFT code, with a search for lower electronic states (2 atoms): 30 s on 8 vCPUs (AMD EPYC).", "rev-vdW-DF2 single point, with a search for lower electronic states (82 atoms): 66 s on 16 vCPUs (AMD EPYC).", "RPBE single point, with a search for lower electronic states (82 atoms): 77 s on 16 vCPUs (AMD EPYC).", "HSE06-D3(BJ) single point, with a search for lower electronic states (82 atoms): 1,020 s on 16 vCPUs (Intel Xeon).", "ωB97M-V single point, with a search for lower electronic states (82 atoms): 3,179 s on 16 vCPUs (Intel Xeon).", "rev-vdW-DF2 single points on 3 structures in the DFT code, with a search for lower electronic states (84 atoms): 234 s on 16 vCPUs (Intel Xeon).", "RPBE single points on 3 structures in the DFT code, with a search for lower electronic states (84 atoms): 371 s on 16 vCPUs (Intel Xeon).", "HSE06-D3(BJ) single points on 3 structures in the DFT code, with a search for lower electronic states (84 atoms): 2,691 s on 16 vCPUs (Intel Xeon).", "ωB97M-V single points on 3 structures in the DFT code, with a search for lower electronic states (84 atoms): 10,115 s on 16 vCPUs (Intel Xeon).", "r²SCAN+rVV10 force constants by finite differences in the DFT code, 4 runs (82 to 84 atoms): 674 to 1,103 s each on 16 vCPUs (AMD EPYC, Intel Xeon).", "r²SCAN+rVV10 force constants by finite differences in the DFT code (2 atoms): 25 s on 8 vCPUs (AMD EPYC).", "single points of a molecule or a capped cluster in HSE06-D3(BJ), ωB97M-V, r²SCAN+rVV10, in a triple-zeta basis, in the DFT code, 5 runs (2 to 22 atoms): 3 to 36 s each on 8 vCPUs (AMD EPYC, Intel Xeon).", "CCSD(T) of a molecule or a capped cluster in a triple-zeta basis, with MP2 in a quadruple-zeta one, in the DFT code, 4 runs (20 to 22 atoms): 84 to 139 s each on 32 vCPUs (AMD EPYC 9755, Intel Xeon).", "CCSD(T) of a molecule or a capped cluster in a triple-zeta basis, with MP2 in a quadruple-zeta one, in the DFT code (2 atoms): 4 s on 8 vCPUs (AMD EPYC)."]}